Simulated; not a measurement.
{"property": "hyperfine couplings of a paramagnetic defect, as ESR and ENDOR would see them", "host": "β-Ga₂O₃", "formula": "Ga2O3", "defect": "N on a site of O next to a vacancy of O", "symbol": "N_O–v_O", "charge": 2, "spin_S": "1/2", "lies_on": "site 2 of O's 3 kinds (4 Ga at a mean 2.01 Å in the crystal) and site 3 of O's 3 kinds (3 Ga at a mean 1.87 Å in the crystal)", "method": "Every coupling is calculated by DFT, and not measured, in the plane-wave PAW program VASP 6.6.1 (a patched build), with the tensors as in Szász, Hornos, Marsman and Gali (Phys. Rev. B 88, 075202). Each is under its method's name: the screened hybrid HSE06; DD-PBE0, an unscreened hybrid with a share of 1/ε∞ = 0.265 of exact exchange (with ε∞ from r²SCAN in our DFT code); the meta-GGA r²SCAN; or the GGA PBEsol. With less exact exchange a trapped carrier tends to spread further. The cell has 170 sites, on r²SCAN's lattice from our DFT code, with the Γ point alone, a cutoff of 405 eV and the PAW files Ga_d_GW, N and O. The starting structure and the spin came from an earlier search over sites, shapes and spins, in r²SCAN and HSE06 in our DFT code. HSE06 relaxed it at that spin, aiming at forces under 0.05 eV/Å. Each method was then made self-consistent at that one structure and spin, from HSE06's orbitals. The contact term includes VASP's perturbative term for the core's polarisation at N and O, which VASP finds with a GGA's potential in every method. It leaves out the frozen core's polarisation at Ga. The calculation is scalar-relativistic, with no spin–orbit coupling, and so has no g shift and no orbital term. It has no vibrations either. Nuclear spins, moments and abundances are from EasySpin's table, after Stone (IAEA INDC(NDS)-0658 and 0650).", "lab_check": "For nuclei other than transition-metal guests' own, the method passed its check against 73 measured couplings of 45 centres: HSE06's median error in a coupling's size was 7%, with 65 within 30%. DD-PBE0's was 7%, r²SCAN's 10% and PBEsol's 19%. HSE06's median error in 16 measured quadrupole couplings' sizes was 8%, and 58 of 71 centres had the point group of their source's model. Signs weren't checked, and many of the measured values were read from abstracts or from others' tables. Another 8 measured centres have no finished calculation.", "known_error": "In tests in HSE06 on a few centres, the largest coupling of the atom with the most spin changed by up to 7% in a cell twice as large (5 centres, in SiC, AlN, Si₃N₄ and HfO₂), by up to 3% with a higher cutoff and finer grids (9 centres), and by under 1% when relaxed further (10). In the first two of those tests, weaker couplings changed by up to 11% and 6%. All of those were at the Γ point. For five more centres in smaller cells of InGaZnO₄, In₂O₃ and ZnO, three of them at a mean-value point, the higher cutoff and finer grids changed none by over 4%. In narrower gaps the spin reaches further, and the errors are larger: for Se⁺ in Si, in PBEsol, 512 sites on a mesh changed the nearest Si's coupling by about 20%, and a weaker one by over a factor of two. Each PAW file was tested on a few small radicals or free ions, against all-electron X2C in PySCF in the same functional, with the coupling's operator by our own code. Each isotope below has VASP's error in a for the worst test with s-like spin, and for the worst with pure p or d spin, whose a comes from polarisation alone, where there was such a test. Those errors are percentages of the all-electron HSE06 value, and a positive one lies on the side away from zero. With p or d spin, much of r²SCAN's and PBEsol's difference from HSE06 in a is this error in the core's treatment, so b and the atoms' spins compare the functionals more fairly. The field gradients weren't tested in that way. Quadrupole couplings of B, Zn, Ga, Ge and In may be somewhat off. Searching 61 defects again, with three times the random moves, found a lower state at 7 of their 183 stable charges (4%).", "definitions": "Couplings are for H = S·A·I, with the state's whole spin S, and include the sign of the isotope's magnetic moment. The isotropic part a is the contact term. The axial part b is half of the dipolar principal value of largest size, so an axial tensor has a + 2b along its axis and a − b across it. At g = 2, 28.0 MHz splits a line by 1 mT. Vzz is the electric field gradient's principal value of largest size, and η is |Vxx − Vyy|/|Vzz|. In the methods other than HSE06, b and Vzz are from the principal values whose axes lie nearest to HSE06's. An atom's spin is the net spin, in electrons, of all the space that is nearer to it than to any other atom, so a vacancy's is shared among its neighbours. The parts by angular momentum are those within its PAW sphere, which misses much of a diffuse orbital and can take in some of a neighbour's. Places are in Å from the defect's middle. They and the axes are in the Cartesian frame of the primitive cell below. A small v is a vacancy.", "structure_in_HSE06": {"in_words": "One N lies on a 3-fold site of O, with 3 Ga at 1.89 to 1.93 Å. A 4-fold site of O is empty, 2.80 Å from the N. Of the host's other atoms, these have drawn together: O–Ga from 3.30 to 2.03 Å and Ga–Ga from 3.62 to 2.79 Å.", "atoms_as_element_x_y_z_spin": ["N -0.84 -0.75 -0.83 0.88", "Ga -1.87 0.79 -1.16 0.00", "Ga -1.87 -2.31 -1.18 0.00", "Ga 1.09 -0.91 -0.72 0.00", "Ga 2.94 0.76 1.58 0.00", "Ga 1.03 2.44 -0.74 0.00", "O 2.81 2.19 0.12 0.00", "O 1.32 0.78 -1.67 0.01", "O 2.83 -0.67 0.11 0.00", "O -1.45 -0.78 1.66 0.06", "Ga -1.35 0.75 2.64 0.00"]}, "spin_on_all_atoms_by_element": {"HSE06": {"Ga": -0.01, "N": 0.88, "O": 0.13}, "DD-PBE0": {"Ga": -0.01, "N": 0.88, "O": 0.13}, "r²SCAN": {"Ga": -0.01, "N": 0.86, "O": 0.15}, "PBEsol": {"Ga": 0.0, "N": 0.79, "O": 0.21}}, "isotopes": {"¹⁴N": {"I": "1", "γ/2π_MHz/T": 3.078, "Q_barn": 0.02044, "natural_abundance_percent": 99.632, "tests_on_radicals": {"with s-like spin": {"all_electron_a_in_HSE06_MHz": 127, "VASP's_error_percent": {"HSE06": 2, "r²SCAN": 13, "PBEsol": 5}}, "with pure p spin": {"all_electron_a_in_HSE06_MHz": 26.2, "VASP's_error_percent": {"HSE06": 6, "r²SCAN": 67, "PBEsol": 22}}, "VASP's_error_in_b_in_HSE06_percent": 3}}, "⁶⁹Ga": {"I": "3/2", "γ/2π_MHz/T": 10.248, "Q_barn": 0.171, "natural_abundance_percent": 60.108, "tests_on_radicals": {"with s-like spin": {"all_electron_a_in_HSE06_MHz": 1783, "VASP's_error_percent": {"HSE06": -1, "r²SCAN": -3, "PBEsol": 0}}, "with pure p spin": {"all_electron_a_in_HSE06_MHz": -310, "VASP's_error_percent": {"HSE06": 22, "r²SCAN": 31, "PBEsol": 5}}, "VASP's_error_in_b_in_HSE06_percent": -2}}, "¹⁷O": {"I": "5/2", "γ/2π_MHz/T": -5.774, "Q_barn": -0.0256, "natural_abundance_percent": 0.038, "tests_on_radicals": {"with s-like spin": {"all_electron_a_in_HSE06_MHz": -275, "VASP's_error_percent": {"HSE06": 3, "r²SCAN": 15, "PBEsol": 6}}, "with pure p spin": {"all_electron_a_in_HSE06_MHz": -58.8, "VASP's_error_percent": {"HSE06": 5, "r²SCAN": 69, "PBEsol": 19}}, "VASP's_error_in_b_in_HSE06_percent": 2}}}, "about_the_shells": "No symmetry was imposed on the runs. The approximate point group has those of the crystal's operations that keep the nearby atoms within 0.07 Å (0.2 Å in a flexible network, if its bonds match), and the main spins and their couplings within 15%, in HSE06 or on a mesh if one was run. Spins and tensors are averaged over it, since the supercell and its k-point often have less symmetry than the defect. Where they split like nuclei by more than that, the group found is too low. A shell is the nuclei of one element that lie about as far from the defect's middle and whose principal values match within about 5% of the largest, by symmetry or by chance. Its values are their mean, and its place, neighbours and axis are those of one of them. Only the defect's own atoms, those with the most spin and the most strongly coupled are given, and none that lies nearly as close to the defect's image in the next cell. The values are for one frozen structure, whose spin can be gathered on fewer atoms than ESR finds. A real centre that hops or tunnels between like distortions shows their average, and one on another of the host's sites may differ.", "approximate_point_group": "C1", "shells": [{"nucleus": "¹⁴N", "count": 1, "role": "the defect's own and the one with the most spin in HSE06", "place_Å": "-0.84 -0.75 -0.83", "neighbours": "3 Ga at 1.89 to 1.93 Å", "spin_on_each_atom": {"HSE06": 0.879, "DD-PBE0": 0.883, "r²SCAN": 0.862, "PBEsol": 0.789}, "spin_in_its_sphere_in_HSE06": {"s": 0.024, "p": 0.574}, "isotropic_a_MHz": {"HSE06": 37.3, "DD-PBE0": 37.7, "r²SCAN": 64.9, "PBEsol": 28.1}, "core's_part_of_a_in_HSE06_MHz": -42.0, "axial_b_MHz": {"HSE06": 41.2, "DD-PBE0": 41.4, "r²SCAN": 41.0, "PBEsol": 37.1}, "principal_values_in_HSE06_MHz": [120, -4.13, -3.76], "axis_of_b_in_HSE06": "-0.21 -0.04 0.98", "quadrupole_coupling_eQVzz/h_MHz": {"HSE06": 4.01, "DD-PBE0": 4.04, "r²SCAN": 3.8, "PBEsol": 3.27}, "η_in_HSE06": 0.2}, {"nucleus": "⁶⁹Ga", "count": 1, "place_Å": "1.09 -0.91 -0.72", "from_the_nearest_atom_with_the_most_spin_Å": 1.93, "neighbours": "4 O at 1.85 to 2.08 Å and 1 N at 1.93 Å", "spin_on_each_atom": {"HSE06": -0.003, "DD-PBE0": -0.003, "r²SCAN": -0.005, "PBEsol": -0.001}, "spin_in_its_sphere_in_HSE06": {"s": -0.007, "p": -0.007, "d": 0.006}, "isotropic_a_MHz": {"HSE06": -126, "DD-PBE0": -127, "r²SCAN": -132, "PBEsol": -116}, "axial_b_MHz": {"HSE06": 3.7, "DD-PBE0": 3.72, "r²SCAN": 3.67, "PBEsol": 3.57}, "principal_values_in_HSE06_MHz": [-132, -128, -119], "axis_of_b_in_HSE06": "0.55 0.05 0.83", "quadrupole_coupling_eQVzz/h_MHz": {"HSE06": 29.1, "DD-PBE0": 29.2, "r²SCAN": 28.3, "PBEsol": 28.0}, "η_in_HSE06": 0.77}, {"nucleus": "⁶⁹Ga", "count": 1, "place_Å": "-1.87 0.79 -1.16", "from_the_nearest_atom_with_the_most_spin_Å": 1.89, "neighbours": "3 O at 1.84 to 1.87 Å and 1 N at 1.89 Å", "spin_on_each_atom": {"HSE06": -0.001, "DD-PBE0": -0.001, "r²SCAN": -0.003, "PBEsol": 0.001}, "spin_in_its_sphere_in_HSE06": {"s": -0.007, "p": -0.009, "d": 0.009}, "isotropic_a_MHz": {"HSE06": -121, "DD-PBE0": -122, "r²SCAN": -129, "PBEsol": -111}, "axial_b_MHz": {"HSE06": 3.01, "DD-PBE0": 3.04, "r²SCAN": 3.17, "PBEsol": 2.77}, "principal_values_in_HSE06_MHz": [-125, -123, -115], "axis_of_b_in_HSE06": "-0.41 0.22 0.88", "quadrupole_coupling_eQVzz/h_MHz": {"HSE06": 13.1, "DD-PBE0": 13.2, "r²SCAN": 13.1, "PBEsol": 13.3}, "η_in_HSE06": 0.61}, {"nucleus": "⁶⁹Ga", "count": 1, "place_Å": "-1.87 -2.31 -1.18", "from_the_nearest_atom_with_the_most_spin_Å": 1.9, "neighbours": "3 O at 1.83 to 1.87 Å and 1 N at 1.90 Å", "spin_on_each_atom": {"HSE06": -0.001, "DD-PBE0": -0.001, "r²SCAN": -0.003, "PBEsol": 0.0}, "spin_in_its_sphere_in_HSE06": {"s": -0.007, "p": -0.009, "d": 0.009}, "isotropic_a_MHz": {"HSE06": -118, "DD-PBE0": -118, "r²SCAN": -124, "PBEsol": -107}, "axial_b_MHz": {"HSE06": 2.78, "DD-PBE0": 2.81, "r²SCAN": 3.01, "PBEsol": 2.63}, "principal_values_in_HSE06_MHz": [-122, -119, -112], "axis_of_b_in_HSE06": "-0.26 -0.09 0.96", "quadrupole_coupling_eQVzz/h_MHz": {"HSE06": 13.0, "DD-PBE0": 13.0, "r²SCAN": 12.8, "PBEsol": 13.0}, "η_in_HSE06": 0.54}, {"nucleus": "¹⁷O", "count": 1, "place_Å": "-1.45 -0.78 1.66", "from_the_nearest_atom_with_the_most_spin_Å": 2.57, "neighbours": "3 Ga at 1.82 to 1.99 Å", "spin_on_each_atom": {"HSE06": 0.059, "DD-PBE0": 0.058, "r²SCAN": 0.068, "PBEsol": 0.091}, "spin_in_its_sphere_in_HSE06": {"s": 0.005, "p": 0.05}, "isotropic_a_MHz": {"HSE06": -37.7, "DD-PBE0": -37.8, "r²SCAN": -41.7, "PBEsol": -37.1}, "core's_part_of_a_in_HSE06_MHz": 7.99, "axial_b_MHz": {"HSE06": -10.2, "DD-PBE0": -9.95, "r²SCAN": -11.6, "PBEsol": -14.6}, "principal_values_in_HSE06_MHz": [-58.0, -27.6, -27.4], "axis_of_b_in_HSE06": "-0.30 -0.10 0.95", "quadrupole_coupling_eQVzz/h_MHz": {"HSE06": 4.31, "DD-PBE0": 4.33, "r²SCAN": 4.05, "PBEsol": 3.7}, "η_in_HSE06": 0.36}, {"nucleus": "¹⁷O", "count": 1, "place_Å": "-0.10 -0.77 -3.70", "from_the_nearest_atom_with_the_most_spin_Å": 2.96, "neighbours": "3 Ga at 1.84 to 1.96 Å", "spin_on_each_atom": {"HSE06": 0.023, "DD-PBE0": 0.023, "r²SCAN": 0.028, "PBEsol": 0.037}, "spin_in_its_sphere_in_HSE06": {"s": 0.001, "p": 0.019}, "isotropic_a_MHz": {"HSE06": -4.47, "DD-PBE0": -4.56, "r²SCAN": -5.58, "PBEsol": -2.78}, "core's_part_of_a_in_HSE06_MHz": 3.35, "axial_b_MHz": {"HSE06": -4.23, "DD-PBE0": -4.17, "r²SCAN": -5.08, "PBEsol": -6.18}, "principal_values_in_HSE06_MHz": [-12.9, -0.24, -0.23], "axis_of_b_in_HSE06": "-0.23 -0.01 0.97", "quadrupole_coupling_eQVzz/h_MHz": {"HSE06": 6.14, "DD-PBE0": 6.14, "r²SCAN": 5.93, "PBEsol": 5.86}, "η_in_HSE06": 0.03}, {"nucleus": "⁶⁹Ga", "count": 1, "place_Å": "-0.45 -2.25 2.12", "from_the_nearest_atom_with_the_most_spin_Å": 3.33, "neighbours": "4 O at 1.83 to 1.87 Å", "spin_on_each_atom": {"HSE06": -0.001, "DD-PBE0": -0.001, "r²SCAN": -0.001, "PBEsol": -0.001}, "spin_in_its_sphere_in_HSE06": {"p": -0.001}, "isotropic_a_MHz": {"HSE06": -7.33, "DD-PBE0": -7.18, "r²SCAN": -8.87, "PBEsol": -10.0}, "axial_b_MHz": {"HSE06": 0.43, "DD-PBE0": 0.43, "r²SCAN": 0.46, "PBEsol": 0.45}, "principal_values_in_HSE06_MHz": [-7.82, -7.7, -6.48], "axis_of_b_in_HSE06": "-0.06 -0.38 0.92", "quadrupole_coupling_eQVzz/h_MHz": {"HSE06": -16.9, "DD-PBE0": -16.9, "r²SCAN": -16.5, "PBEsol": -16.5}, "η_in_HSE06": 0.66}, {"nucleus": "⁶⁹Ga", "count": 1, "place_Å": "-3.43 -0.83 1.43", "from_the_nearest_atom_with_the_most_spin_Å": 3.43, "neighbours": "6 O at 1.92 to 2.09 Å", "spin_on_each_atom": {"HSE06": -0.001, "DD-PBE0": -0.001, "r²SCAN": -0.001, "PBEsol": -0.001}, "isotropic_a_MHz": {"HSE06": -6.12, "DD-PBE0": -5.99, "r²SCAN": -7.43, "PBEsol": -8.56}, "axial_b_MHz": {"HSE06": 0.38, "DD-PBE0": 0.39, "r²SCAN": 0.38, "PBEsol": 0.34}, "principal_values_in_HSE06_MHz": [-6.51, -6.5, -5.36], "axis_of_b_in_HSE06": "0.71 0.02 -0.71", "quadrupole_coupling_eQVzz/h_MHz": {"HSE06": 12.4, "DD-PBE0": 12.5, "r²SCAN": 11.9, "PBEsol": 11.8}, "η_in_HSE06": 0.36}], "agreement_between_methods": {"about": "Each is against HSE06. The overlap is 1 − Σ|s − s′|/Σ(|s| + |s′|) over all atoms, and is 1 where their spins are the same. The counts and the mean are over the shells above that have a principal value of 5 MHz or more in HSE06, and the mean is of the changes' sizes, in the principal value whose axis lies nearest to that of HSE06's largest. DD-PBE0 has nearly HSE06's share of exact exchange in this host, so their agreement is little test.", "DD-PBE0": {"overlap_of_the_atoms'_spins": 1.0, "shells_with_the_same_sign_of_a": "8 of 8", "same_strongest_shell": true, "mean_change_in_the_largest_principal_value_percent": 1}, "r²SCAN": {"overlap_of_the_atoms'_spins": 0.98, "shells_with_the_same_sign_of_a": "8 of 8", "same_strongest_shell": false, "mean_change_in_the_largest_principal_value_percent": 14}, "PBEsol": {"overlap_of_the_atoms'_spins": 0.91, "shells_with_the_same_sign_of_a": "8 of 8", "same_strongest_shell": true, "mean_change_in_the_largest_principal_value_percent": 18}}, "host_crystal": {"space_group": "C2/m", "primitive_cell_Å": ["0.0000 3.0398 0.0000", "-1.3888 0.0000 5.6410", "6.1283 -1.5199 0.0022"], "supercell_matrix": [[-2, -2, -1], [-4, 1, 0], [1, -1, -2]], "nearest_image_Å": 12.6}, "run_times": ["a rough start in PBEsol or PBEsol+U, an HSE06 relaxation, and the couplings in HSE06 and then in the three other methods, in VASP (169 atoms): 6,617 s on 32 vCPUs (AMD EPYC)."]}